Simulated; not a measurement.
{"film": "amorphous In–Ga–Zn oxide (In:Ga:Zn = 3:2:1)", "defect": "one added H", "method": "Plane-wave PAW DFT in VASP 6.6.1, with the potentials In_d, Ga_d_GW, Zn, O and H, at 450 eV, in a periodic amorphous cell of about 72 metal atoms, made self-consistent at the one k-point (¼, ¼, ¼). Each run begins with a rough one in PBEsol, which in a charged cell gives a BRMIX warning, as it starts from neutral atoms. Every run is a single point at a structure that r²SCAN relaxed in our DFT code, in a cell that a learned potential had quenched. A defect's structure is a minimum from a search about one site. It needn't be the lowest there, nor its charge the stable one. The cell has one defect for about 100 O, and a uniform background cancels any charge. Its O are matched to the perfect film's by the least movement, which also names any vacant site, and a distance from the defect is from the nearest of that site and its H. The O K edge is the absorption of X-rays by one O's 1s electron, in the dipole approximation, as the mean of three polarisations. The cell is made self-consistent, without spin, with a whole 1s electron or half of one taken from that O and from the cell, in the meta-GGA r²SCAN or LAK. With that density held, the empty levels are found at four special k-points. A line's energy is its level, plus the cost in total energy of the whole hole in the same functional, plus one constant for each method, which puts crystalline ZnO's highest peak at 537.6 eV, the median of seven published spectra, which span 1.1 eV. Lines are Gaussians, 1 eV wide at half height, and there are no vibrations or excitations of a second electron. Everything is for 528 to 548 eV. The edge is where the cross-section first reaches 0.25 Mb, the mean energy is weighted by it, and a peak is a maximum that stands out by 3% of the highest. An initial-state shift is the depth of r²SCAN's 1s level with no hole, less the mean in the perfect cell. For that, the levels of the half of the atoms that lie furthest from the defect are aligned with the perfect cell's. The O is the hydroxyl's, or at a vacancy the one within 4 Å whose level the vacancy changes most, up or down. It's compared with the O at the same site of the perfect film. A film's spectrum would be the mean over all its O. The initial-state shifts aren't corrected for the charged defect's periodic images or background. In, Ga and Zn count as bonded to O within 2.65, 2.35 and 2.5 Å, and to H within 2.45, 2.2 and 2.25, and H to O within 1.3.", "film's_making": "The film is modelled by 8 cubic, periodic and stoichiometric cells of 174 atoms, with no surface and no hydrogen of their own. A learned potential cooled each from a melt, at 10 K/ps from 1,900 to 700 K, at no pressure. r²SCAN relaxed the cells to zero pressure, though a cube keeps a shear stress of about 1 GPa, and aged them: it put a vacancy (neutral, and +2) or a proton at each O, or a hydride beside each metal atom, relaxed, undid that and relaxed again, and kept any form that was over 0.04 eV lower with no O–O or metal–metal bond. A wider search can still find lower ones. A sputtered or ALD film isn't made so, and its structure may differ.", "known_errors": "At three sites in r²SCAN with a whole hole, a 3×3×3 mesh in place of the four k-points changed the cross-section by 1% on average, and moved the edge and peaks by at most 0.1 eV, though a faint peak can come or go. No larger cell was tried, and no second code has repeated a spectrum.", "lab_check": "Six measured peaks of crystalline β-Ga₂O₃, In₂O₃ and Mg(OH)₂ were compared with our nearest ones. On the scale that we had fixed beforehand, from the highest peaks of ZnO and MgO, r²SCAN's with a whole hole were 1.0 eV off on average, or 30% of the peaks' spacing, which misses our bar of 15%. That matched different peaks of MgO, so after seeing the spectra we set the scale here on ZnO alone. On it the miss is 0.5 eV (15%) with a whole hole in either functional, which is no fresh test. Half a hole does as well on the oxides, but gives no separate first peak in the hydroxide. The heights weren't checked, and we found no measured spectrum of a film like these or of a defect.", "series": "O K edges: added H atoms in amorphous In–Ga–Zn oxide (In:Ga:Zn = 3:2:1)", "cell": {"name": "cell 2, site 109", "atoms_with_no_defect": "In36 Ga24 Zn12 O102", "side_Å": 13.08, "film's_density_g/cm³": 6.15}, "charge": "+1", "hydrogen_is": "a hydroxyl", "atoms_within_4_Å_of_the_defect_or_described_below,_by_their_numbers_in_this_cell,_xyz_in_Å": "H 174: 0.00 0.00 0.00; O 127: 0.24 0.53 0.79; O 136: -1.06 -1.18 -1.03; Ga 37: -1.27 1.92 0.81; In 26: -0.66 -0.83 2.35; Zn 68: 2.54 -0.55 -0.51; O 109: -2.29 0.30 1.47; O 153: -2.04 1.58 -0.93; O 156: 1.52 -1.97 -1.25; Ga 41: 0.19 -1.46 -2.41; O 78: 2.33 1.34 -1.05; In 21: -2.98 -0.34 -0.57; O 133: 0.08 -2.70 1.49; In 14: 1.84 2.50 0.59; In 35: -1.38 -3.02 -0.07; O 110: -0.06 3.32 0.22; O 128: 2.91 -0.95 1.32; O 142: 0.82 -0.02 -3.41; O 126: -0.72 2.26 2.70; In 18: 1.26 2.01 -2.97; O 92: 0.70 -0.13 3.84; O 147: 2.26 1.94 2.58; Ga 50: -2.20 1.76 -2.77", "O": "atom 127", "is": "a hydroxyl's O", "neighbours_(and_how_many_O_each_metal_has)": "Ga at 2.05 Å (6 O), In at 2.26 Å (5 O), In at 2.54 Å (5 O); H at 0.984 Å", "from_the_defect_Å": 0.98, "in_the_perfect_film": "Ga at 2.00 Å (6 O), Zn at 2.02 Å (4 O), In at 2.19 Å (5 O), In at 2.35 Å (5 O)", "moved_from_there_Å": 0.19, "initial-state_shift_in_r²SCAN_eV": 0.61, "of_which_the_change_from_the_perfect_film_eV": 0.99, "absorption_in_the_perfect_film": {"cross-section_in_Mb_at_every_0.5_eV_from_528_eV": {"r²SCAN, whole hole": "0.00 0.00 0.00 0.00 0.01 0.06 0.16 0.34 0.52 0.58 0.55 0.57 0.69 0.78 0.76 0.70 0.69 0.72 0.75 0.77 0.81 0.82 0.89 1.00 0.91 0.70 0.55 0.48 0.44 0.34 0.26 0.25 0.25 0.26 0.25 0.23 0.23 0.26 0.29 0.31 0.35", "r²SCAN, half a hole": "0.00 0.00 0.00 0.01 0.05 0.11 0.23 0.39 0.56 0.64 0.61 0.56 0.63 0.73 0.77 0.76 0.75 0.79 0.82 0.86 0.88 0.95 1.13 1.25 1.16 0.96 0.78 0.72 0.60 0.43 0.37 0.34 0.33 0.32 0.28 0.27 0.28 0.30 0.33 0.37 0.39", "LAK, whole hole": "0.00 0.00 0.00 0.00 0.02 0.07 0.17 0.35 0.52 0.56 0.53 0.56 0.67 0.77 0.76 0.69 0.68 0.71 0.74 0.74 0.78 0.79 0.85 0.94 0.87 0.68 0.53 0.47 0.43 0.35 0.26 0.24 0.25 0.25 0.25 0.22 0.23 0.26 0.29 0.31 0.34"}, "peaks_in_eV_(and_Mb)": {"r²SCAN, whole hole": "532.4 (0.59), 534.6 (0.79), 539.5 (1.00)", "r²SCAN, half a hole": "532.6 (0.64), 539.5 (1.25)", "LAK, whole hole": "532.4 (0.56), 534.7 (0.78), 539.6 (0.94)"}, "edge_eV": {"r²SCAN, whole hole": 531.27, "r²SCAN, half a hole": 531.08, "LAK, whole hole": 531.24}, "mean_energy_eV": {"r²SCAN, whole hole": 538.28, "r²SCAN, half a hole": 538.53, "LAK, whole hole": 538.26}}, "absorption_with_the_defect": {"cross-section_in_Mb_at_every_0.5_eV_from_528_eV": {"r²SCAN, whole hole": "0.00 0.00 0.00 0.00 0.00 0.00 0.00 0.01 0.04 0.11 0.25 0.41 0.50 0.55 0.69 0.96 1.07 0.96 0.89 0.94 1.01 1.06 1.06 1.02 0.93 0.94 0.97 0.82 0.60 0.46 0.38 0.34 0.29 0.24 0.22 0.22 0.22 0.21 0.20 0.23 0.28", "r²SCAN, half a hole": "0.00 0.00 0.00 0.00 0.00 0.00 0.01 0.03 0.07 0.16 0.29 0.43 0.48 0.45 0.45 0.58 0.73 0.80 0.83 0.85 0.89 0.94 1.06 1.14 1.17 1.37 1.53 1.36 1.02 0.77 0.61 0.49 0.39 0.33 0.31 0.28 0.26 0.24 0.25 0.29 0.32", "LAK, whole hole": "0.00 0.00 0.00 0.00 0.00 0.00 0.00 0.01 0.03 0.09 0.22 0.39 0.50 0.57 0.69 0.94 1.07 0.99 0.88 0.89 0.98 1.06 1.04 1.00 0.90 0.85 0.89 0.82 0.64 0.48 0.40 0.36 0.32 0.26 0.22 0.21 0.21 0.21 0.20 0.22 0.27"}, "peaks_in_eV_(and_Mb)": {"r²SCAN, whole hole": "535.9 (1.08), 538.6 (1.06), 540.9 (0.98)", "r²SCAN, half a hole": "541.0 (1.53)", "LAK, whole hole": "536.0 (1.07), 538.6 (1.06), 541.1 (0.89)"}, "edge_eV": {"r²SCAN, whole hole": 532.99, "r²SCAN, half a hole": 532.86, "LAK, whole hole": 533.08}, "mean_energy_eV": {"r²SCAN, whole hole": 539.03, "r²SCAN, half a hole": 539.72, "LAK, whole hole": 539.06}}, "change_from_the_perfect_film_eV": {"edge": {"r²SCAN, whole hole": 1.72, "r²SCAN, half a hole": 1.78, "LAK, whole hole": 1.85}, "mean energy": {"r²SCAN, whole hole": 0.76, "r²SCAN, half a hole": 1.19, "LAK, whole hole": 0.79}}, "run_times": ["r²SCAN ground state, with core levels and field gradients, in VASP, 2 runs (174 to 175 atoms): 658 to 671 s each on 16 vCPUs (AMD EPYC, Intel Xeon).", "r²SCAN single point with a core hole, and its absorption at that density, in VASP, 2 runs (174 to 175 atoms): 2,059 to 2,062 s each on 16 vCPUs (Intel Xeon).", "r²SCAN single point with half a core hole, and its absorption at that density, in VASP, 2 runs (174 to 175 atoms): 2,175 to 2,371 s each on 16 vCPUs (Intel Xeon).", "LAK single point with a core hole, and its absorption at that density, in VASP, 2 runs (174 to 175 atoms): 1,752 to 2,316 s each on 16 vCPUs (Intel Xeon).", "LAK ground state, with core levels and field gradients, in VASP, 2 runs (174 to 175 atoms): 831 to 1,023 s each on 16 vCPUs (AMD EPYC)."]}